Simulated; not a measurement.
{"formula": "Mg5CdO6", "space_group": "C2/m", "property": "effective masses", "method": {"name": "r²SCAN without spin–orbit coupling or phonons, as the bare bands' conductivity masses, averaged over each edge's carriers at 300 K", "program": "The DFT code and BoltzTraP2 26.3.1", "known_error": "In our tests against HSE06 with spin–orbit coupling, r²SCAN's mean masses were 8% off for the electrons of 12 semiconductors and 13% off for the holes of nine, which were mostly too light."}, "notes": ["A carrier's mass is the harmonic mean over directions.", "The distance to the next band is the least at one k-point, among the states within 0.1 eV of the edge.", "Coordinates of k are in the reciprocal axes of the conventional cell.", "The remaining notes are on the crystal's structure and ground state.", "The gap in r²SCAN is typically 20 to 30% too narrow, by our tests."], "values": {"electron_mass_mₑ": 0.35, "electron_masses_by_direction_mₑ": {"at 23° from the normal to the bc plane": 0.35, "along b": 0.35, "at 23° from c": 0.35}, "electron_density_of_states_mass_mₑ": 0.34, "effective_density_of_conduction_states_at_300_K_per_cm3": 5e+18, "conduction_bottom_at": "Γ", "distance_to_the_next_conduction_band_eV": 3.53, "hole_mass_mₑ": 1.3, "hole_masses_by_direction_mₑ": {"at 35° from the normal to the ab plane": 0.69, "along b": 1.4, "at 35° from a": 6.2}, "hole_density_of_states_mass_mₑ": 1.7, "effective_density_of_valence_states_at_300_K_per_cm3": 5.7e+19, "valence_top_at": "zone-boundary point k = (0, 1, 0)", "distance_to_the_next_valence_band_eV": 0.39}, "structure": {"cell": {"a": 5.284, "b": 9.145, "c": 5.275, "beta": 109.63}, "sites": [["Mg", "2a", 0, 0, 0], ["Mg", "4g", 0, 0.3331, 0], ["Mg", "4h", 0, 0.1675, 0.5], ["Cd", "2d", 0, 0.5, 0.5], ["O", "4i", 0.2371, 0, 0.7657], ["O", "8j", 0.2373, 0.1761, 0.2434]], "relaxed_in": "r²SCAN", "starting_structure": "a calculated one from the Alexandria database"}, "ground_state": {"method": "r²SCAN", "program": "dft", "energy_above_hull_meV_per_atom": 55, "magnetic_order": "none"}, "run_times": {"this_property": ["r²SCAN single point with band energies, 5 runs (12 atoms, 100 k-points): from 5 s (bands at 320 k-points) to 9 s (bands at 296 k-points) on 16 vCPUs (AMD EPYC), summing to 32 s.", "BoltzTraP2, band interpolation and Boltzmann transport (12 atoms, 3 bands, 660 irreducible k-points): 12 s on 4 vCPUs (AMD EPYC).", "Together these used 9.3 vCPU-minutes."]}}